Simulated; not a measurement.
{"property": "hyperfine couplings of a paramagnetic defect, as ESR and ENDOR would see them", "host": "monoclinic HfO₂", "formula": "HfO2", "defect": "Al on a site of Hf next to an interstitial Li", "symbol": "Al_Hf–Li_i", "charge": 1, "spin_S": "1/2", "method": "Every coupling is calculated by DFT, and not measured, in the plane-wave PAW program VASP 6.6.1 (a patched build), with the tensors as in Szász, Hornos, Marsman and Gali (Phys. Rev. B 88, 075202). Each is under its method's name: the screened hybrid HSE06; DD-PBE0, an unscreened hybrid with a share of 1/ε∞ = 0.22 of exact exchange (with ε∞ from r²SCAN in our DFT code); the meta-GGA r²SCAN; or the GGA PBEsol. With less exact exchange a trapped carrier tends to spread further. The cell has 144 sites, on r²SCAN's lattice from our DFT code, with the Γ point alone, a cutoff of 435 eV and the PAW files Al_GW, Hf_sv, Li_sv_GW and O. The starting structure and the spin came from an earlier search over sites, shapes and spins, in r²SCAN and HSE06 in our DFT code. HSE06 relaxed it at that spin, aiming at forces under 0.05 eV/Å. Each method was then made self-consistent at that one structure and spin, from HSE06's orbitals. The contact term includes VASP's perturbative term for the core's polarisation at O, which VASP finds with a GGA's potential in every method. It leaves out the frozen core's polarisation at Al and Hf. No quadrupole coupling is given for Hf, as the field gradient there depends too much on the PAW file or on spin–orbit coupling. The calculation is scalar-relativistic, with no spin–orbit coupling, and so has no g shift and no orbital term. It has no vibrations either. Nuclear spins, moments and abundances are from EasySpin's table, after Stone (IAEA INDC(NDS)-0658 and 0650).", "lab_check": "For nuclei other than transition-metal guests' own, the method passed its check against 73 measured couplings of 45 centres: HSE06's median error in a coupling's size was 7%, with 65 within 30%. DD-PBE0's was 7%, r²SCAN's 10% and PBEsol's 19%. HSE06's median error in 16 measured quadrupole couplings' sizes was 8%, and 58 of 71 centres had the point group of their source's model. Signs weren't checked, and many of the measured values were read from abstracts or from others' tables. Another 8 measured centres have no finished calculation.", "known_error": "In tests in HSE06 on a few centres, the largest coupling of the atom with the most spin changed by up to 7% in a cell twice as large (5 centres, in SiC, AlN, Si₃N₄ and HfO₂), by up to 3% with a higher cutoff and finer grids (9 centres), and by under 1% when relaxed further (10). In the first two of those tests, weaker couplings changed by up to 11% and 6%. All of those were at the Γ point. For five more centres in smaller cells of InGaZnO₄, In₂O₃ and ZnO, three of them at a mean-value point, the higher cutoff and finer grids changed none by over 4%. In narrower gaps the spin reaches further, and the errors are larger: for Se⁺ in Si, in PBEsol, 512 sites on a mesh changed the nearest Si's coupling by about 20%, and a weaker one by over a factor of two. Each PAW file was tested on a few small radicals or free ions, against all-electron X2C in PySCF in the same functional, with the coupling's operator by our own code. Each isotope below has VASP's error in a for the worst test with s-like spin, and for the worst with pure p or d spin, whose a comes from polarisation alone, where there was such a test. Those errors are percentages of the all-electron HSE06 value, and a positive one lies on the side away from zero. With p or d spin, much of r²SCAN's and PBEsol's difference from HSE06 in a is this error in the core's treatment, so b and the atoms' spins compare the functionals more fairly. The field gradients weren't tested in that way. Quadrupole couplings of B, Zn, Ga, Ge and In may be somewhat off. Searching 61 defects again, with three times the random moves, found a lower state at 7 of their 183 stable charges (4%).", "definitions": "Couplings are for H = S·A·I, with the state's whole spin S, and include the sign of the isotope's magnetic moment. The isotropic part a is the contact term. The axial part b is half of the dipolar principal value of largest size, so an axial tensor has a + 2b along its axis and a − b across it. At g = 2, 28.0 MHz splits a line by 1 mT. Vzz is the electric field gradient's principal value of largest size, and η is |Vxx − Vyy|/|Vzz|. In the methods other than HSE06, b and Vzz are from the principal values whose axes lie nearest to HSE06's. An atom's spin is the net spin, in electrons, of all the space that is nearer to it than to any other atom, so a vacancy's is shared among its neighbours. The parts by angular momentum are those within its PAW sphere, which misses much of a diffuse orbital and can take in some of a neighbour's. Places are in Å from the defect's middle. They and the axes are in the Cartesian frame of the primitive cell below. A small v is a vacancy.", "notes": ["The quadrupole coupling of Al may be somewhat too small, through its PAW file.", "The quadrupole coupling of Li may be somewhat too large. "], "structure_in_HSE06": {"in_words": "One Li lies between the sites, with 5 O at 1.88 to 2.08 Å, 1 Al at 2.41 Å and 2 Hf at 2.76 to 2.84 Å. One Al lies 0.50 Å from a 7-fold site of Hf, with 5 O at 1.82 to 1.95 Å and 1 Li at 2.41 Å. Those two atoms are 2.41 Å apart. Of the host's other atoms, these have drawn apart: Hf–O from 2.05 to 2.74 Å.", "atoms_as_element_x_y_z_spin": ["Li -0.53 -0.18 1.07 0.00", "Al 0.53 0.18 -1.07 -0.01", "O -0.22 0.92 -2.54 0.00", "O -1.58 -1.59 1.73 0.00", "O 1.55 -1.23 -1.78 0.00", "O -1.10 -0.76 -0.85 0.01", "O -0.14 1.47 0.17 0.53", "O 2.04 1.32 -1.53 0.00", "O 1.17 -1.11 0.87 0.00", "O -1.05 0.88 2.69 0.00", "Hf -2.87 -0.15 2.53 0.00", "O 1.76 1.47 1.22 0.44", "Hf 0.13 -2.77 2.05 0.00", "Hf 0.14 2.47 2.10 -0.02", "O 0.75 -1.29 3.47 0.00"]}, "spin_on_all_atoms_by_element": {"HSE06": {"Al": -0.01, "Hf": -0.02, "Li": 0.0, "O": 1.03}, "DD-PBE0": {"Al": -0.01, "Hf": -0.02, "Li": 0.0, "O": 1.02}, "r²SCAN": {"Al": -0.01, "Hf": -0.01, "Li": 0.0, "O": 1.02}, "PBEsol": {"Al": 0.0, "Hf": 0.0, "Li": 0.0, "O": 1.01}}, "isotopes": {"²⁷Al": {"I": "5/2", "γ/2π_MHz/T": 11.103, "Q_barn": 0.1466, "natural_abundance_percent": 100.0, "tests_on_radicals": {"with s-like spin": {"all_electron_a_in_HSE06_MHz": 640, "VASP's_error_percent": {"HSE06": -1, "r²SCAN": -5, "PBEsol": 0}}, "with pure p spin": {"all_electron_a_in_HSE06_MHz": -118, "VASP's_error_percent": {"HSE06": 4, "r²SCAN": 11, "PBEsol": -4}}, "VASP's_error_in_b_in_HSE06_percent": 0}}, "⁷Li": {"I": "3/2", "γ/2π_MHz/T": 16.548, "Q_barn": -0.04, "natural_abundance_percent": 92.41, "tests_on_radicals": {"with s-like spin": {"all_electron_a_in_HSE06_MHz": 385, "VASP's_error_percent": {"HSE06": -5, "r²SCAN": -7, "PBEsol": -4}}}}, "¹⁷O": {"I": "5/2", "γ/2π_MHz/T": -5.774, "Q_barn": -0.0256, "natural_abundance_percent": 0.038, "tests_on_radicals": {"with s-like spin": {"all_electron_a_in_HSE06_MHz": -275, "VASP's_error_percent": {"HSE06": 3, "r²SCAN": 15, "PBEsol": 6}}, "with pure p spin": {"all_electron_a_in_HSE06_MHz": -58.8, "VASP's_error_percent": {"HSE06": 5, "r²SCAN": 69, "PBEsol": 19}}, "VASP's_error_in_b_in_HSE06_percent": 2}}, "¹⁷⁷Hf": {"I": "7/2", "γ/2π_MHz/T": 1.728, "Q_barn": 3.37, "natural_abundance_percent": 18.6, "tests_on_radicals": {"with pure d spin": "none", "with s-like spin": {"all_electron_a_in_HSE06_MHz": 511, "VASP's_error_percent": {"HSE06": 10, "r²SCAN": 10, "PBEsol": 12}}, "VASP's_error_in_b_in_HSE06_percent": -7}}}, "about_the_shells": "No symmetry was imposed on the runs. The approximate point group has those of the crystal's operations that keep the nearby atoms within 0.07 Å (0.2 Å in a flexible network, if its bonds match), and the main spins and their couplings within 15%, in HSE06 or on a mesh if one was run. Spins and tensors are averaged over it, since the supercell and its k-point often have less symmetry than the defect. Where they split like nuclei by more than that, the group found is too low. A shell is the nuclei of one element that lie about as far from the defect's middle and whose principal values match within about 5% of the largest, by symmetry or by chance. Its values are their mean, and its place, neighbours and axis are those of one of them. Only the defect's own atoms, those with the most spin and the most strongly coupled are given, and none that lies nearly as close to the defect's image in the next cell. The values are for one frozen structure, whose spin can be gathered on fewer atoms than ESR finds. A real centre that hops or tunnels between like distortions shows their average, and one on another of the host's sites may differ.", "approximate_point_group": "C1", "shells": [{"nucleus": "²⁷Al", "count": 1, "role": "the defect's own", "place_Å": "0.53 0.18 -1.07", "from_the_nearest_atom_with_the_most_spin_Å": 1.9, "neighbours": "5 O at 1.82 to 1.95 Å and 1 Li at 2.41 Å", "spin_on_each_atom": {"HSE06": -0.005, "DD-PBE0": -0.005, "r²SCAN": -0.005, "PBEsol": -0.004}, "spin_in_its_sphere_in_HSE06": {"s": -0.001, "p": -0.003, "d": -0.001}, "isotropic_a_MHz": {"HSE06": -12.0, "DD-PBE0": -11.7, "r²SCAN": -11.9, "PBEsol": -10.9}, "axial_b_MHz": {"HSE06": 0.75, "DD-PBE0": 0.76, "r²SCAN": 0.66, "PBEsol": 0.69}, "principal_values_in_HSE06_MHz": [-13.1, -12.4, -10.5], "axis_of_b_in_HSE06": "-0.18 0.73 0.65", "quadrupole_coupling_eQVzz/h_MHz": {"HSE06": 4.65, "DD-PBE0": 4.63, "r²SCAN": 4.45, "PBEsol": 4.51}, "η_in_HSE06": 0.6}, {"nucleus": "⁷Li", "count": 1, "role": "the defect's own", "place_Å": "-0.53 -0.18 1.07", "from_the_nearest_atom_with_the_most_spin_Å": 1.92, "neighbours": "5 O at 1.88 to 2.08 Å, 1 Al at 2.41 Å and 2 Hf at 2.76 to 2.84 Å", "spin_on_each_atom": {"HSE06": -0.004, "DD-PBE0": -0.004, "r²SCAN": -0.004, "PBEsol": -0.003}, "spin_in_its_sphere_in_HSE06": {"p": -0.001}, "isotropic_a_MHz": {"HSE06": -2.49, "DD-PBE0": -2.38, "PBEsol": -2.06}, "axial_b_MHz": {"HSE06": 1.99, "DD-PBE0": 1.97, "r²SCAN": 1.87, "PBEsol": 1.71}, "principal_values_in_HSE06_MHz": [-5.12, -3.84, 1.5], "axis_of_b_in_HSE06": "0.30 0.86 -0.41", "quadrupole_coupling_eQVzz/h_MHz": {"HSE06": 0.16, "DD-PBE0": 0.16, "r²SCAN": 0.16, "PBEsol": 0.17}}, {"nucleus": "¹⁷O", "count": 1, "role": "the one with the most spin in HSE06", "place_Å": "-0.14 1.47 0.17", "neighbours": "1 Al at 1.90 Å, 1 Li at 1.92 Å, 1 O at 2.17 Å and 2 Hf at 2.20 to 2.74 Å", "spin_on_each_atom": {"HSE06": 0.528, "DD-PBE0": 0.522, "r²SCAN": 0.498, "PBEsol": 0.459}, "spin_in_its_sphere_in_HSE06": {"s": 0.011, "p": 0.44}, "isotropic_a_MHz": {"HSE06": -57.0, "DD-PBE0": -54.0, "r²SCAN": -82.1, "PBEsol": -37.2}, "core's_part_of_a_in_HSE06_MHz": 71.8, "axial_b_MHz": {"HSE06": -84.1, "DD-PBE0": -83.1, "r²SCAN": -79.5, "PBEsol": -70.7}, "principal_values_in_HSE06_MHz": [-225, 27.5, 26.8], "axis_of_b_in_HSE06": "0.91 0.07 0.41", "quadrupole_coupling_eQVzz/h_MHz": {"HSE06": -8.81, "DD-PBE0": -8.69, "r²SCAN": -8.15, "PBEsol": -7.17}, "η_in_HSE06": 0.69}, {"nucleus": "¹⁷O", "count": 1, "place_Å": "1.76 1.47 1.22", "from_the_nearest_atom_with_the_most_spin_Å": 2.17, "neighbours": "3 Hf at 2.09 to 2.17 Å and 1 O at 2.17 Å", "spin_on_each_atom": {"HSE06": 0.442, "DD-PBE0": 0.441, "r²SCAN": 0.433, "PBEsol": 0.411}, "spin_in_its_sphere_in_HSE06": {"s": 0.012, "p": 0.38}, "isotropic_a_MHz": {"HSE06": -71.9, "DD-PBE0": -68.6, "r²SCAN": -89.9, "PBEsol": -48.9}, "core's_part_of_a_in_HSE06_MHz": 62.6, "axial_b_MHz": {"HSE06": -73.2, "DD-PBE0": -73.0, "r²SCAN": -71.6, "PBEsol": -65.5}, "principal_values_in_HSE06_MHz": [-218, 1.43, 1.26], "axis_of_b_in_HSE06": "0.78 0.20 0.60", "quadrupole_coupling_eQVzz/h_MHz": {"HSE06": -6.29, "DD-PBE0": -6.27, "r²SCAN": -5.99, "PBEsol": -5.46}, "η_in_HSE06": 0.23}, {"nucleus": "¹⁷⁷Hf", "count": 1, "place_Å": "0.14 2.47 2.10", "from_the_nearest_atom_with_the_most_spin_Å": 2.2, "neighbours": "7 O at 2.05 to 2.23 Å", "spin_on_each_atom": {"HSE06": -0.016, "DD-PBE0": -0.015, "r²SCAN": -0.014, "PBEsol": -0.01}, "spin_in_its_sphere_in_HSE06": {"s": -0.001, "p": -0.001, "d": -0.016}, "isotropic_a_MHz": {"HSE06": -23.7, "DD-PBE0": -22.6, "r²SCAN": -20.2, "PBEsol": -15.3}, "axial_b_MHz": {"HSE06": 0.88, "DD-PBE0": 0.87, "r²SCAN": 0.86, "PBEsol": 0.89}, "principal_values_in_HSE06_MHz": [-25.2, -24.0, -21.9], "axis_of_b_in_HSE06": "0.21 -0.55 0.81"}, {"nucleus": "¹⁷⁷Hf", "count": 1, "place_Å": "2.72 2.85 -0.16", "from_the_nearest_atom_with_the_most_spin_Å": 3.19, "neighbours": "7 O at 2.06 to 2.21 Å", "spin_on_each_atom": {"HSE06": -0.005, "DD-PBE0": -0.005, "r²SCAN": -0.005, "PBEsol": -0.004}, "spin_in_its_sphere_in_HSE06": {"d": -0.004}, "isotropic_a_MHz": {"HSE06": -8.26, "DD-PBE0": -8.08, "r²SCAN": -8.73, "PBEsol": -7.6}, "axial_b_MHz": {"HSE06": -0.4, "DD-PBE0": -0.39, "r²SCAN": -0.42, "PBEsol": -0.33}, "principal_values_in_HSE06_MHz": [-9.05, -8.01, -7.72], "axis_of_b_in_HSE06": "0.44 0.74 -0.51"}, {"nucleus": "¹⁷O", "count": 1, "place_Å": "-1.10 -0.76 -0.85", "from_the_nearest_atom_with_the_most_spin_Å": 2.63, "neighbours": "1 Al at 1.90 Å, 1 Li at 2.08 Å and 2 Hf at 2.08 to 2.17 Å", "spin_on_each_atom": {"HSE06": 0.013, "DD-PBE0": 0.014, "r²SCAN": 0.02, "PBEsol": 0.027}, "spin_in_its_sphere_in_HSE06": {"p": 0.012}, "isotropic_a_MHz": {"HSE06": -2.38, "DD-PBE0": -2.35, "r²SCAN": -3.67, "PBEsol": -2.39}, "core's_part_of_a_in_HSE06_MHz": 1.95, "axial_b_MHz": {"HSE06": -2.56, "DD-PBE0": -2.66, "r²SCAN": -3.54, "PBEsol": -4.36}, "principal_values_in_HSE06_MHz": [-7.5, 0.24, 0.12], "axis_of_b_in_HSE06": "-0.05 0.89 0.44", "quadrupole_coupling_eQVzz/h_MHz": {"HSE06": 1.54, "DD-PBE0": 1.49, "r²SCAN": 1.25, "PBEsol": 1.18}, "η_in_HSE06": 0.89}, {"nucleus": "¹⁷O", "count": 1, "place_Å": "4.02 0.95 2.77", "from_the_nearest_atom_with_the_most_spin_Å": 4.93, "neighbours": "3 Hf at 2.05 to 2.12 Å", "spin_on_each_atom": {"HSE06": 0.013, "DD-PBE0": 0.013, "r²SCAN": 0.017, "PBEsol": 0.021}, "spin_in_its_sphere_in_HSE06": {"p": 0.011}, "isotropic_a_MHz": {"HSE06": -2.69, "DD-PBE0": -2.63, "r²SCAN": -3.65, "PBEsol": -1.96}, "core's_part_of_a_in_HSE06_MHz": 1.82, "axial_b_MHz": {"HSE06": -2.38, "DD-PBE0": -2.45, "r²SCAN": -3.03, "PBEsol": -3.47}, "principal_values_in_HSE06_MHz": [-7.45, -0.36, -0.27], "axis_of_b_in_HSE06": "0.75 -0.42 0.50", "quadrupole_coupling_eQVzz/h_MHz": {"HSE06": -0.69, "DD-PBE0": -0.65, "r²SCAN": -0.52, "PBEsol": -0.46}, "η_in_HSE06": 0.97}], "agreement_between_methods": {"about": "Each is against HSE06. The overlap is 1 − Σ|s − s′|/Σ(|s| + |s′|) over all atoms, and is 1 where their spins are the same. The counts and the mean are over the shells above that have a principal value of 5 MHz or more in HSE06, and the mean is of the changes' sizes, in the principal value whose axis lies nearest to that of HSE06's largest. DD-PBE0 has nearly HSE06's share of exact exchange in this host, so their agreement is little test.", "DD-PBE0": {"overlap_of_the_atoms'_spins": 0.99, "shells_with_the_same_sign_of_a": "8 of 8", "same_strongest_shell": true, "mean_change_in_the_largest_principal_value_percent": 2}, "r²SCAN": {"overlap_of_the_atoms'_spins": 0.96, "shells_with_the_same_sign_of_a": "7 of 7", "same_strongest_shell": true, "mean_change_in_the_largest_principal_value_percent": 16}, "PBEsol": {"overlap_of_the_atoms'_spins": 0.91, "shells_with_the_same_sign_of_a": "8 of 8", "same_strongest_shell": false, "mean_change_in_the_largest_principal_value_percent": 21}}, "host_crystal": {"space_group": "P2_1/c", "primitive_cell_Å": ["5.1136 0.0000 -0.0068", "0.0000 5.1816 0.0000", "-0.8647 0.0000 5.2237"], "supercell_matrix": [[-1, 2, -1], [1, 2, 1], [2, -1, -1]], "nearest_image_Å": 12.4}, "run_times": ["a rough start in PBEsol or PBEsol+U, an HSE06 relaxation, and the couplings in HSE06 and then in the three other methods, in VASP (145 atoms): 10,409 s on 16 vCPUs (AMD EPYC)."]}